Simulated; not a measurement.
{"formula": "SrCa(CO3)2", "space_group": "C2/c", "property": "relaxed structure and formation energy", "method": {"name": "r²SCAN", "program": "dft", "known_error": "On oxides and halides in our tests, it missed measured formation enthalpies by 0.07 eV per atom and volumes by 1% on average. Its competing phases and elements may have used one too. Put on one zero, their energies agreed within 0.13 meV per atom in nine of ten, but about one magnetic run in fifty ended in another state."}, "notes": ["A learned potential took the relaxation's first steps, and DFT finished it. No distortion of lower symmetry was looked for, except any that an order of spins or orbitals brings, so the crystal may be unstable against one.", "The hull is built from a list of measured and predicted phases of these elements, in the same method. Most of those were relaxed by a learned potential and then loosely by DFT, which in a few left the potential's cell as it was.", "A label such as O1 counts that element's sites, in the structure's order.", "The gap in r²SCAN is typically 20 to 30% too narrow, by our tests."], "values": {"formation_energy_eV_per_atom": -2.433, "energy_above_hull_meV_per_atom": 15, "cohesive_energy_eV_per_atom": 6.05, "band_gap_eV": 5.43, "gap_is_direct": false, "least_direct_gap_eV": 5.51, "density_g_per_cm3": 3.29, "volume_Å3_per_atom": 12.51, "magnetic_order": "none", "dimensions_of_bonding": 3, "is_polar": false, "nearest_neighbours_Å": {"C–O": 1.28, "Ca–O": 2.34, "Sr–O": 2.58}, "neighbours": {"Sr": "10 O at 2.58 to 2.90 Å", "Ca": "8 O at 2.34 to 2.60 Å", "C": "3 O (1 at 1.28 and 2 at 1.29 Å)", "O1": "1 C at 1.29 Å, 2 Ca at 2.34 and 2.52 Å and 1 Sr at 2.65 Å", "O2": "1 C at 1.28 Å, 1 Ca at 2.37 Å and 2 Sr at 2.70 and 2.90 Å", "O3": "1 C at 1.29 Å, 2 Sr at 2.58 and 2.75 Å and 1 Ca at 2.60 Å"}, "shortest_distances_of_other_pairs_Å": {"Sr–C": 3.05, "Ca–Ca": 3.77}, "lowest_mixture_of_other_formulas": [{"formula": "CaCO3", "space_group": "R-3c", "share_of_atoms": 0.5, "formation_energy_eV_per_atom": -2.433, "structure_is_from": "the Materials Project"}, {"formula": "SrCO3", "space_group": "Pnma", "share_of_atoms": 0.5, "formation_energy_eV_per_atom": -2.464, "structure_is_from": "the Materials Project"}], "energy_above_that_mixture_meV_per_atom": 15}, "measured": ["Measured on SrCaC2O6 (Pmc21): volume 12.24 Å³/atom (diffraction)."], "structure": {"cell": {"a": 8.315, "b": 9.761, "c": 6.556, "beta": 109.87}, "sites": [["Sr", "4e", 0, 0.1485, 0.25], ["Ca", "4e", 0, 0.5958, 0.25], ["C", "8f", 0.2478, 0.1191, 0.7192], ["O", "8f", 0.1062, 0.3807, 0.1269], ["O", "8f", 0.1638, 0.2308, 0.6614], ["O", "8f", 0.1934, 0.0073, 0.6145]], "relaxed_in": "r²SCAN", "before_relaxation": {"source": "a calculated one from the Alexandria database", "space_group": "C2/c", "cell": {"a": 8.442, "b": 9.887, "c": 6.634, "beta": 109.94}, "sites": [["Sr", "4e", 0, 0.1488, 0.25], ["Ca", "4e", 0, 0.5974, 0.25], ["C", "8f", 0.2472, 0.1183, 0.7213], ["O", "8f", 0.1063, 0.3804, 0.1266], ["O", "8f", 0.1633, 0.2293, 0.6618], ["O", "8f", 0.1927, 0.006, 0.6199]]}}, "notes_on_the_results": {"notes": ["Through its 10 O, Sr shares edges with 4 Sr, 5 Ca and 4 C, and corners with 2 Ca and 2 C. Through its 8 O, Ca shares edges with 5 Sr, 2 Ca and 2 C, and corners with 2 Sr and 4 C. Through its 3 O, C shares edges with 2 Sr and 1 Ca, and corners with 1 Sr and 2 Ca.", "The formation energy is relative to fcc Sr (ferromagnetic in r²SCAN, unlike the real metal; the moments lower that metal by about 8 meV per Sr atom), fcc Ca, graphite and O₂ molecules.", "Another structure of this formula, one from the Materials Project in space group Pmc2_1, lies 13 meV per atom below the crystal. That structure has a formation energy of −2.446 eV per atom and 12.3 Å³ per atom, and is listed with 20 atoms in its primitive cell. On its own mesh of k-points, that structure's gap is 5.5 eV in r²SCAN. The Materials Project or the COD lists a sample in that space group.", "No moments survive from a start with parallel spins.", "The band gap is indirect, from the zone-boundary point k = (0, 1, 0) to a point near k = (0.48, 0, −0.42). The least direct gap lies at a point near k = (0.53, 0, −0.49). Here k is in the reciprocal axes of the conventional cell."]}, "run_times": {"relaxation_and_ground_state": ["The learned potential PET-MAD, first guess at the structure, which DFT may not use (20 atoms): 21 s on 4 vCPUs (AMD EPYC).", "r²SCAN single point (20 atoms, 45 k-points, spin-polarised): 19 s on 4 vCPUs (AMD EPYC).", "r²SCAN single point (20 atoms, 160 k-points): 11 s on 16 vCPUs (AMD EPYC).", "r²SCAN relaxation (20 atoms, 45 k-points, 6 steps): 7 s on 16 vCPUs (AMD EPYC).", "r²SCAN single point with band energies, 2 runs (20 atoms, 45 k-points): 11 s (bands at 38 k-points) and 12 s (bands at 90 k-points) on 16 vCPUs.", "r²SCAN single point with band energies (20 atoms, 45 k-points, bands at 11 k-points): 12 s on 4 vCPUs (AMD EPYC).", "Together these used 14 vCPU-minutes."]}}